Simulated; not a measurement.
{"formula": "Ti2WZn", "space_group": "P4/mmm", "property": "optical response and colour of a metal", "method": {"name": "r²SCAN", "program": "dft", "known_error": "In our tests on 21 metals, its reflectance near 633 nm missed the measured one by 4 percentage points in the median, but by 19 to 28 in copper, TiN and AuAl₂, and in an earlier test by 38 in VN."}, "notes": ["The spectrum is that of independent particles, without local fields or spin–orbit coupling. The free electrons' damping isn't calculated, but taken as 0.1 eV. The transitions between bands are smeared by 0.1 eV, and their lifetimes, which would smooth peaks and dips, are left out.", "A reflectance is a flat surface's at normal incidence, and the colour is that of its mirror reflection in daylight. They and ε are means over polarisations. The film is free-standing and has that mean ε, and the sunlight is AM1.5G. The sphere is far smaller than the wavelength, and a value for a range is a mean over photon energy. The dip is the lowest clear local minimum from 390 to 750 nm, and its place is only rough.", "The lowest plasmon is taken as the first energy at which ε₁ rises through zero with an ε₂ under 2, or under 5 if that zero is sharp. The strongest peak of energy loss can lie far higher. Over 8 eV ε₁ often grazes zero, so the plasmon can be many eV wide, and another zero could have counted. Its energy hasn't been tested against measurement."], "values": {"unscreened_plasma_energy_of_free_electrons_eV": 4.43, "least_unscreened_plasma_energy_over_polarisations_eV": 3.68, "polarisation_of_plasmon_and_onset": "across c", "lowest_plasmon_eV": 15.48, "interband_onset_eV": null, "reflectance_percent": {"450 nm": 56, "550 nm": 50, "633 nm": 52, "650 nm": 52}, "permittivity_at_633_nm": {"ε1": 5.4, "ε2": 22}, "dip_in_reflectance": {"wavelength_nm": 550, "reflectance_percent": 50}, "interband_ε2": {"0.5 eV": 62, "0.75 eV": 33, "1 eV": 18, "1.25 eV": 20, "1.5 eV": 25, "2 eV": 22, "3 eV": 17, "5 eV": 12}, "colour_CIELAB": {"L*": 77, "a*": 2, "b*": -4, "C*": 5}, "sunlight_absorbed_by_an_opaque_piece_percent": 44, "daylight_through_a_10_nm_film_percent": 21, "width_of_hyperbolic_range_eV": 0.0, "absorption_of_a_small_sphere_in_water_um2_per_um3": {"400 to 700 nm": 12, "700 to 1350 nm": 5.5}, "mean_interband_ε2_from_800_to_2500_nm": 28}, "structure": {"cell": {"a": 3.214, "c": 6.107}, "sites": [["Ti", "2g", 0, 0, 0.24], ["W", "1c", 0.5, 0.5, 0], ["Zn", "1d", 0.5, 0.5, 0.5]], "relaxed_in": "r²SCAN", "starting_structure": "a calculated one from the Alexandria database"}, "ground_state": {"method": "r²SCAN", "program": "dft", "energy_above_hull_meV_per_atom": 20, "magnetic_order": "none"}, "notes_on_the_results": {"notes": ["The free electrons' plasma energy is 4.43 eV (4.8 across c and 3.7 along c). The plasmon is given for light polarised across c, where the crystal conducts best. That polarisation's ε₁ first rises through zero at 1.18 eV, but with an ε₂ of 21 that is too damped to count as a plasmon. The lowest zero that is sharp, or has little loss, is the plasmon at 15.48 eV.", "Up to 8 eV, the mean ε₂ of the transitions between bands has a local peak of 26 at 1.5 eV. For light polarised across c, the ε₂ of the transitions between bands is already over 1 at 0.3 eV, the lowest energy that is looked at, so no onset is given. A clear window, in which it stays under 1 just above the plasmon, is looked for only where the plasmon lies under 5 eV.", "At 633 nm, depending on the polarisation, it reflects 50% across c and 56% along c, a contrast of 5 points by the unrounded values.", "The absorption of a small sphere of it in water has no strong, clear peak between 0.5 and 5 eV, but rises to 45 μm² per μm³ by 5 eV. The sphere's plasmon needs ε₁ near −3.5 and a small ε₂.", "From 2.90 eV to 3.34 eV, ε₁ is negative for one polarisation and positive for another, and that is the widest of several such stretches. But to count as hyperbolic it has to be larger in size than ε₂ in both, and no such range is 0.05 eV wide. Within that stretch it comes nearest at 3.16 eV, where ε is −2.6 + 13i across c and 1.6 + 18i along c."]}, "run_times": {"this_property": ["r²SCAN single point with independent-particle optics (4 atoms, 968 k-points, 484-point k-mesh for the optics, 61 bands, k·p interpolation between the k-points): 26 s on 4 vCPUs (AMD EPYC)."]}}